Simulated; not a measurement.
{"formula": "CaSn2O3", "space_group": "Pnma", "property": "Mössbauer parameters", "of": {"nucleus": "119Sn"}, "method": {"name": "r²SCAN+rVV10", "program": "dft", "known_error": "In our tests its isomer shifts missed 27 measured ones by 0.12 mm/s on average, and its splittings were typically a quarter off, and too large for tin(II)."}, "notes": ["The parameters are for atoms at rest. Velocities are for the γ ray of 23.87 keV. The splitting has the sign of eQVzz, for the excited level's tabulated quadrupole moment Q of −132 mb (Stone, IAEA, INDC(NDS)-0833, 2021).", "The isomer shift is against CaSnO₃ or SnO₂, from the density at the nucleus by a straight line that is fitted to the measured shifts of 27 sites. How well it ranks similar crystals hasn't been tested.", "Spin–orbit coupling is left out, which can move the gradients at and beside Sn. In our tests it moved some heavy elements' by next to nothing, and Bi's in Bi₂Se₃ by over half.", "The remaining notes are on the crystal's structure and ground state.", "The gap in r²SCAN+rVV10 is typically 20 to 30% too narrow, by our tests."], "values": {"sites": {"Sn": {"isomer_shift_mm_per_s": 2.5, "quadrupole_splitting_mm_per_s": 2.27, "Vzz_1e21_V_per_m2": -27.0, "asymmetry": 0.31, "Vzz_axis": "at 48° to its shortest bond (to O)"}}}, "structure": {"cell": {"a": 5.722, "b": 13.943, "c": 5.387}, "sites": [["Ca", "4c", 0.2269, 0.25, 0.0368], ["Sn", "8d", 0.2339, 0.6029, 0.0032], ["O", "4c", 0.3175, 0.25, 0.6193], ["O", "8d", 0.0074, 0.6429, 0.7196]], "relaxed_in": "r²SCAN+rVV10", "starting_structure": "a calculated one from the Open Quantum Materials Database"}, "ground_state": {"method": "r²SCAN+rVV10", "program": "dft", "energy_above_hull_meV_per_atom": 114, "magnetic_order": "none"}, "notes_on_the_results": {"notes": ["By Löwdin's projections, Sn's valence shell holds 1.53 s and 1.62 p electrons, of which the p orbital along the axis of Vzz holds 0.76 electrons, and the two across it 0.43 each on average. These counts move charge from anions to cations, so they compare only between sites with like neighbours, and to about 0.03 electron. In our tests such counts followed large changes of a gradient, but not always those of about 10%. In a few test crystals an s electron was worth about +3.6 mm/s of shift, and a p electron −0.4."]}, "run_times": {"this_property": ["r²SCAN+rVV10 single point with electric field gradients (24 atoms, 100 k-points): 12 s on 16 vCPUs (AMD EPYC).", "r²SCAN+rVV10 single point (24 atoms, 100 k-points): 18 s on 16 vCPUs (AMD EPYC).", "Together these used 8.0 vCPU-minutes."]}}